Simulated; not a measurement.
{"property": "charge levels of a point defect", "host": "zinc-blende GaSb", "formula": "GaSb", "space_group": "F-43m", "defect": "Zn on a site of Ga", "symbol": "Zn_Ga", "method": "The defects' values and the gaps are calculated by DFT, and not measured. The main ones are the hybrid HSE06's, with r²SCAN's beside them where those were obtained. The program is the DFT code, a plane-wave PAW code, at 420 eV, with one mean-value k-point in each supercell. In every functional the cell is held at r²SCAN's lattice, and the host's sites and the distances between them are r²SCAN's. At each charge r²SCAN relaxed many starts in the small cell (sites, bonds made or broken, spins and random moves), and the best of those in the main cell. HSE06 then relaxed the best few at the charges that might be stable, with further starts where a carrier might settle on one atom. In the main cell the lowest states' energies add r²SCAN's change from that k-point to a 2×2×2 mesh. Charged cells have Kumagai and Oba's correction (Phys. Rev. B 89, 195205), by our own code, with the static permittivity. Band edges are the perfect crystal's in the same functional, a hybrid's from a coarse mesh plus r²SCAN's change to a fine one, and they aren't shifted to the measured gap. As a check of the size, r²SCAN's lowest structures were relaxed again in the large cell. There is no spin–orbit coupling, dispersion term or vibrational energy. Each run's spin is collinear and fixed. Open shells with no net spin were tried only on dangling bonds in a covalent crystal, or where some moments had turned over by themselves. Holes on separate anions were mostly tried only with parallel spins, so their net spin is undecided.", "known_error": "Against 60 measured levels of pairs, most of them in Si and none a deep one in an oxide, this method's HSE06 missed by 0.09 eV on average and by at most 0.42, so close levels or spins may be in the wrong order, and 14 of the 60 came out metastable or at or beyond a band's edge. Against 18 measured binding energies HSE06 missed by 0.21 eV on average and by at most 0.74, nearly always binding too strongly. Other functionals' values weren't checked against measurements. Levels in wide-gap oxides and nitrides are probably less sure, since they move with the share of exact exchange. The large cell moved about 95% of r²SCAN's levels and bindings by 0.09 eV or less, though it tends to move a layered host's further. Searching 61 defects again, with three times the random moves, found a lower state in HSE06 for 5 of them, by 0.2 to 0.5 eV, and at 7 of 183 stable charges.", "definitions": "Each charge has the lowest sites, shape and spin that were found for it, so a level may join states on unlike sites. Levels are thermodynamic. Stable charges, structures and unlabelled values are HSE06's. A level at or just beyond an edge is of a localised state, and may lie inside the real gap, above all where HSE06's is too narrow. Another functional's values are for the same charges, from its own valence band, and may lie outside its own gap. They're left out where no such state was obtained in it, or its lowest isn't counted. A state isn't counted if a carrier has over 30% of its weight spread on the far half of the atoms, so shallow, hydrogen-like levels are missing, and such a donor or acceptor shows as charged across the gap. Nor is one in which the host breaks down at an extreme charge, by joining its anions with more holes than the parts bring or by further atoms leaving their sites, though most that have a milder charge's shape do count, as do most pairs with v_O at +2. Such states weren't searched in full. A state's energy is its cell's less the perfect cell's, with its electrons exchanged at the valence band's top and no reservoir for its atoms. Its nearest atoms are in Å from its middle. An atom's moment is the spin in its share of the cell, which can be a neighbour's dangling bond's. A small v is a vacancy.", "notes_with_values_in_HSE06_unless_they_name_another_method": [], "band_gap_eV": {"HSE06": 0.76, "r2SCAN": 0.41}, "stable_charges_in_HSE06": [-1], "charge_transition_levels": [], "states": [{"method": "HSE06, with r²SCAN's change to the finer mesh in its energy", "charge": -1, "stable_for_fermi_levels_eV": [0.0, 0.76], "net_spin_μB": 0, "structure": "One Zn lies on a 4-fold site of Ga, with 4 Sb at 2.63 Å.", "energy_eV": {"HSE06": 465.097}, "of_which_Kumagai_Oba_correction_eV": 0.074, "nearest_atoms": ["Zn 0.00 0.00 0.00", "Sb 1.51 1.52 1.51", "Sb -1.52 -1.51 1.51", "Sb 1.51 -1.51 -1.52", "Sb -1.52 1.52 -1.52"]}], "search": {"charges_tried": [-3, -2, -1, 0, 1], "r2SCAN_relaxations_in_the_small_cell": 135, "r2SCAN_relaxations_in_the_main_cell": 5, "HSE06_relaxations": 1}, "host_crystal": {"lattice": "relaxed in r²SCAN", "primitive_cell_Å": ["3.0663 -3.0663 0.0000", "-3.0662 0.0000 -3.0659", "3.0663 3.0663 0.0000"], "atoms_Å": ["Ga 3.0663 3.0663 0.0000", "Sb 1.5332 -1.5332 -1.5330"], "static_permittivity_in_r2SCAN_xx_yy_zz": [16.8, 16.8, 16.8], "supercells": {"small": {"atoms": 64, "nearest_image_Å": 12.3}, "main": {"atoms": 216, "nearest_image_Å": 18.4, "matrix": [[3, 6, 3], [3, 0, 3], [3, 0, -3]], "k_point": [0.23, -0.23, -0.25]}, "large": {"atoms": 384, "nearest_image_Å": 24.5}}}, "run_times": ["search of many r²SCAN relaxations, four at a time, in the small cell, 5 runs (64 atoms): 366 to 1,751 s each on 16 vCPUs (AMD EPYC).", "r²SCAN relaxation, in the main cell, 6 runs: 6 to 12 s each on one H100.", "HSE06 band edges, in the primitive cell (2 atoms): 10 s on 32 vCPUs (AMD EPYC).", "r²SCAN band edges, in the primitive cell, 2 runs (2 atoms): 6 to 26 s each on 32 vCPUs (AMD EPYC).", "HSE06 relaxation, in the main cell, 2 runs: 19 to 22 s each on one H100.", "r²SCAN single point, in the main cell on 2×2×2 k-points, 3 runs: 13 to 14 s each on one H100.", "r²SCAN single point, in the main cell: 6 s on one H100.", "r²SCAN relaxation, in the large cell, 2 runs: 14 to 17 s each on one H100."]}